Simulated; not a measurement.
{"property": "adsorption energy beyond DFT", "adsorbate": "SiH3(NMe2)", "adsorbate_name": "(dimethylamino)silane", "adsorbate_formula": "C2H9NSi", "surface": "bare anatase TiO₂(101)", "series": ["Adsorption of the dimethylaminosilanes on bare anatase TiO₂(101), changing the number of amino groups", "Adsorption of the monoaminosilanes on bare anatase TiO₂(101), changing the amino group", "Adsorption of SiH3(NMe2) on bare oxides, changing the oxide", "Adsorption of SiH3(NMe2) on bare TiO₂ and SrTiO₃, changing the form and face"], "definition": "The energy of the slab with one adsorbate, less those of the relaxed clean slab and the free adsorbate, so that a negative one means binding. It has no zero-point, thermal or spin–orbit term.", "slab": "The slab was cut from the bulk crystal, with 4 corrugated layers, of which the lowest is held. Its back is bare and relaxed. Its cell has 96 O and 48 Ti, and one adsorbate on one side, which is 0.86 per nm².", "structures": "A value beyond DFT is from single points on r²SCAN+rVV10's lattice and structures, and not at its own minimum. The structure with the adsorbate is the lowest found in which it stays whole, from poses that learned potentials proposed. Its N is bonded to 1 Ti of the surface.", "methods": {"RPA": "Exact exchange and the RPA's correlation on PBEsol's orbitals, with PAW, cutoffs of 570 eV for the orbitals and 200 eV for the response, and the DFT code's own corrections for that cutoff and for the mesh. It takes the whole slab, without spin, in a cell 28 Å high, with the Γ point, and the free adsorbate in a box. rSE adds renormalised single excitations.", "the functionals": "Plane-wave PAW DFT, with a dipole correction and Gaussian smearing of 0.01 eV, extrapolated to none. r²SCAN+rVV10 relaxed the slabs at a cutoff of 570 eV with the Γ point. rev-vdW-DF2, RPBE-D3, HSE06-D3 and ωB97M-V are self-consistent single points on those structures, at 510 eV (570 for ωB97M-V). D3 is the dftd3 library's, with zero damping for RPBE and Becke–Johnson damping for HSE06. The free adsorbate is in a box, at Γ, relaxed from a conformer that the learned potential OrbMol chose. The DFT code's cutoffs are the middle of a smooth edge, and its single points have its search for lower electronic states. The slab's runs have no spin, and that with the adsorbate was tested for a magnetic state."}, "known_errors": {"beyond DFT": "This sort of face and adsorbate is unchecked against measurements. Against 13 measured energies of small molecules on bare TiO₂, RPA+rSE erred by 0.23 eV (29%) on average, nearly all by binding too strongly, which missed our marks; RPA erred by 0.06 eV (8%) on average, which met our marks; r²SCAN+rVV10 erred by 0.14 eV (18%) in the same cases. rSE can overshoot in bonds to a metal with an empty d shell. In 76 adsorptions on covalent faces, mostly weak ones (with a median of 0.4 eV), correcting a cluster to CCSD(T) moved RPA+rSE by 0.03 eV (6%) on average, and the RPA alone lay 0.09 eV (17%) from the result. In tests of convergence alone, a finer mesh or a higher response cutoff moved the RPA by 0.01 eV (1%) on average.", "the functionals": "Against 25 measured energies of small molecules on bare MgO, TiO₂ and ZnO, r²SCAN+rVV10 passed our check. It missed them by 0.12 eV on average (20% of their mean), always binding too strongly, and changes between like cases by 0.08 eV (23%). The other methods' errors in the energies were 9% in rev-vdW-DF2, 17% in RPBE-D3, 24% in HSE06-D3 and 19% in ωB97M-V. None of those adsorbates had Si, so this case counts as unchecked. In 76 adsorptions of molecules on silicon and, less often, its oxide and nitride, mostly weak ones, the mean differences from our values corrected to CCSD(T) were 8% (0.05 eV) for r²SCAN+rVV10, 10% for rev-vdW-DF2, 12% for ωB97M-V, 15% for RPBE-D3 and 17% for HSE06-D3. In 70 random cases, two searches that were at least as thorough as this one differed by over 0.05 eV in five (by up to 1.2 eV, or about 50%), and in a sixth only one of them found a minimum with the molecule whole. So a lower structure is missed in a few per cent or more. In 25 cases, 1.3 to 2 times the area moved the energy by 0.02 eV on average (1%), and 0.19 at most. In 27 cases on nine crystalline faces, a slab half as thick again moved it by 0.01 eV on average (1%) and 0.08 at most, but on rutile TiO₂(110) the thickness moved it by up to 0.3 eV (12%)."}, "adsorption_energy_eV": {"RPA+rSE": -1.4, "RPA": -1.04, "r²SCAN+rVV10": -1.17, "rev-vdW-DF2": -1.0, "RPBE-D3": -1.06, "HSE06-D3": -1.26, "ωB97M-V": -1.23}, "agreement": "All the methods agree on the sign.", "parts_of_RPA+rSE_eV": {"without_correlation": 0.25, "RPA_correlation": -1.29, "single_excitations": -0.36}, "structure": {"about": "In Å, from the slab's nearest atom, with z along the outward normal.", "cell_ang": [[11.325, 0.0, 0.0], [0.0, 10.247, 0.0], [0.0, 0.0, 34.0]], "adsorbate": ["Si 0.31 3.55 2.36", "H -0.78 2.65 1.89", "H 0.06 4.96 2.02", "H 0.44 3.39 3.83", "C 2.95 3.79 2.32", "N 1.87 3.02 1.67", "C 2.07 1.58 1.99", "H 3.91 3.50 1.89", "H 2.98 3.58 3.40", "H 2.81 4.85 2.16", "H 3.05 1.27 1.66", "H 2.00 1.42 3.07", "H 1.32 0.97 1.48"], "nearest_atoms_of_the_slab": ["O 0.00 0.00 0.00", "O 3.84 -0.01 0.00", "O 1.91 5.20 0.06", "Ti 1.92 3.50 -0.65", "O 3.83 3.00 -0.59", "O 0.01 3.02 -0.64", "O -1.87 5.11 0.03", "O 1.92 1.57 -1.35", "O 5.68 5.11 0.03", "Ti -1.88 3.51 -0.85", "Ti 3.80 1.17 -1.42", "Ti 0.03 1.18 -1.42", "Ti 5.70 3.51 -0.85", "O -1.86 1.56 -1.41", "Ti 0.03 -1.61 -0.87", "O 1.91 -2.09 -0.63", "O 0.02 6.68 -1.39", "O -3.75 2.99 -0.60"]}, "run_times": ["the RPA on PBEsol's orbitals, in the DFT code, 2 runs (144 to 157 atoms): 79 to 83 s each on one H200.", "the RPA on PBEsol's orbitals, for the free adsorbate, in the DFT code (13 atoms): 30 s on one H200."]}